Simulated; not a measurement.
{"formula": "PbF2", "space_group": "Fm-3m", "property": "lattice thermal conductivity", "of": {"temperature_K": 300}, "method": {"name": "the phonons' Boltzmann equation with three-phonon, four-phonon and isotope scattering, and wave-like tunnelling between branches, on forces from r²SCAN", "program": "The DFT code, phono3py 4.13 and FourPhonon 1.3, with our own scripts for the force constants", "known_error": "In our tests near 300 K, some in PBEsol, crystals that were too anharmonic for this method or had imaginary modes came out at 0.3 to 4 times the measured value."}, "notes": ["Wavevectors q are in the reciprocal axes of the conventional cell.", "The vibrations are calculated without spin–orbit coupling, which can shift them with such heavy atoms.", "The remaining notes are on the crystal's structure and ground state.", "Without spin–orbit coupling, the gap in r²SCAN of a halide of Tl or Pb is typically about 10% too narrow.", "With spin–orbit coupling a gap in r²SCAN is usually too narrow, so it needn't be nearer the real one than the gap without."], "caution": "Some of these results are doubtful; see the notes after them.", "structure": {"cell": {"a": 5.921}, "sites": [["Pb", "4a", 0, 0, 0], ["F", "8c", 0.25, 0.25, 0.25]], "relaxed_in": "r²SCAN", "starting_structure": "a measured one from the Crystallography Open Database"}, "values": {"conductivity_W_per_m_K": null}, "measured": ["The measured thermal conductivity of the lattice is 1.4 W/(m K), at 300 K, on a single crystal (Popov et al., Ionics, 2017).", "Defects scatter too, so a real sample's value tends to lie below a perfect crystal's."], "ground_state": {"method": "r²SCAN", "program": "dft", "energy_above_hull_meV_per_atom": 0, "magnetic_order": "none"}, "notes_on_the_results": {"notes": ["The conductivity isn't settled, since at 300 K the calculated widths of its phonons are on average 20.9% of their frequencies, counting none as over 100%, and we trust this perturbation theory only up to 8%. The fitted force constants give no imaginary phonon.", "The solution itself came to 1.29 W/(m K), as a mean over directions. That and the figures below may be far off, and count as no values. In our tests, crystals that were too anharmonic mostly came out at 0.4 to 0.9 times their measured conductivities, but CuI at 4 times. The force constants were fitted to the forces in 70 randomly displaced supercells, with Born charges found by perturbation theory with r²SCAN.", "The heat capacity is 2.27 MJ/(m³ K). In displacements as large as classical thermal motion's, the cubic forces are 25% of the harmonic ones. The strongest bonds set that figure, which says little of a loosely held atom. Over all the modes, most of which carry little heat, the phonons' widths are on average 20.9% of their frequencies. Four-phonon collisions make 22% of the scattering of those that carry the heat.", "Half of the heat is carried by phonons below 40 cm⁻¹, and nine tenths below 171, in a spectrum that reaches 329. Half is carried by free paths of over 5.1 nm, in modes that hold 1.5% of the heat capacity. Half is carried by phonons that are faster than 1.8 km/s, and half by those that live longer than 3.2 ps. These medians follow whichever modes still carry the heat, so more scattering can raise them.", "By frequency, in steps of 20 cm⁻¹ from zero, the shares of the heat are 16, 35, 12, 9, 6, 4, 4, 3, 3 and 4%, with 4% above 200. By branch, counted from the lowest at each wavevector, the first 6 carry 18, 33, 30, 3, 3 and 6%, and the other 3 together 8%.", "These are the 8 modes with the largest shares of the heat on this mesh of 4,913 wavevectors, each with its number of equivalent wavevectors, its frequency, speed and lifetime, and their joint share: branch 3 at q = (1/17, 1/17, 1/17), ×8, 21 cm⁻¹, 3.6 km/s, 24 ps, 8.1%; branch 3 at q = (2/17, 0, 0), ×6, 25 cm⁻¹, 3.7 km/s, 21 ps, 4.9%; branch 1 at q = (1/17, 1/17, 1/17), ×8, 10 cm⁻¹, 1.8 km/s, 37 ps, 2.8%; branch 2 at q = (1/17, 1/17, 1/17), ×8, 10 cm⁻¹, 1.8 km/s, 37 ps, 2.8%; branch 3 at q = (3/17, 1/17, 1/17), ×24, 40 cm⁻¹, 3.5 km/s, 4.3 ps, 2.8%; branch 3 at q = (2/17, 2/17, 0), ×12, 34 cm⁻¹, 3.5 km/s, 7.0 ps, 2.5%; branch 2 at q = (3/17, 1/17, 1/17), ×24, 19 cm⁻¹, 1.7 km/s, 15 ps, 2.3%; branch 1 at q = (3/17, 1/17, 1/17), ×24, 19 cm⁻¹, 1.7 km/s, 14 ps, 2.0%. The modes nearest Γ also stand for the longer waves that the mesh misses, so their shares, and those of the lowest frequencies, depend on the mesh. The four-phonon rates are sampled at random, so the lifetime and share of a mode that is scattered mostly that way can be far off.", "It would be 23% higher without four-phonon scattering, the same with one isotope of each element, and the same by relaxation times, which treat every collision as resisting the flow. Tunnelling between modes gives 27% of it, or 0.35 W/(m K), which is left out of the shares of the heat above. Our own correction for the longest sound waves, which phono3py's mesh samples poorly, gives 8% of the conductivity. In grains of 100 nm, whose walls scatter every phonon, it is 1.14 W/(m K), or 88% as much. That includes 0.35 W/(m K) of tunnelling, which was calculated again with the walls' scattering added to the modes' widths. Of the heat in those grains, tunnelling aside, half is carried below 51 cm⁻¹ and nine tenths below 179, and the lowest three branches carry 76%. Tunnelling isn't calculated again for the mean values without four-phonon scattering and with one isotope of each element, but is held at 0.35 W/(m K).", "By the fitted force constants, the lowest optical mode at Γ is 105 cm⁻¹, with 85% of its kinetic energy on F and 15% on Pb; and the lowest mode of the waves that double the cell, at L, is 47 cm⁻¹, moving the atoms mostly across the wavevector, with 100% of its kinetic energy on Pb. A mode can be low because its atoms are heavy, so these shares needn't show which atom is held most loosely.", "At 300 K its phonons are strongly damped. Heat then also shifts their frequencies, which is left out, and can change the value by a third or more.", "A separate calculation of its harmonic spectrum, by frozen waves, found no imaginary mode at its own wavevectors."]}, "run_times": {"this_property": ["Drawing of randomly displaced supercells: 1 s on 4 vCPUs (AMD EPYC).", "r²SCAN single point, 74 runs: from 7 s (18 atoms, 2×2×2 k-mesh) to 24 s (30 atoms, 12 k-points) on 4 vCPUs (AMD EPYC), summing to 14 min.", "r²SCAN DFPT permittivity and Born charges with their ground state (3 atoms, 6×6×6 k-mesh, further k-points of its own for the field's response): 7 s on 4 vCPUs (AMD EPYC).", "phono3py and FourPhonon, phonon Boltzmann transport with three-phonon scattering and randomly sampled four-phonon processes, after a fit of force constants to given forces (3 atoms, 4,913 three-phonon q-points): 1.7 min on 16 vCPUs (AMD EPYC).", "Together these used 84 vCPU-minutes."]}}